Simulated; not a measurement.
{"formula": "K4In2Si8O21", "space_group": "P2_1/c", "property": "refractive index and optical absorption", "method": {"name": "r²SCAN by independent particles, moved to HSE06's gap, without excitons, local fields, phonons or spin–orbit coupling", "program": "dft", "known_error": "In our tests on 54 crystals with direct gaps over 1.2 eV, it missed the refractive index measured below the gap by 3% on average, while Abbe numbers were about a quarter too high, and absorption near the edge was often only half the measured."}, "notes": ["The remaining notes are on the crystal's structure and ground state.", "The gap in r²SCAN is typically 20 to 30% too narrow, by our tests."], "values": {"refractive_index_at_long_wavelengths": 1.56, "electronic_permittivity": 2.43, "refractive_index_at_589_nm": 1.57, "refractive_index_at_589_nm_by_polarisation": {"at 16° from a": 1.56, "along b": 1.57, "at 54° from c": 1.58}, "birefringence_at_long_wavelengths": 0.013, "birefringence_at_589_nm": 0.015, "abbe_number": 68, "onset_of_direct_absorption_at_1_per_μm_eV": 6.3, "onset_above_band_gap_eV": 0.56, "onset_of_direct_absorption_at_10_per_μm_eV": 7.08, "direct_absorption_at_589_nm_per_μm": 0, "efficiency_of_an_ideal_solar_cell_0.5_μm_thick_by_direct_absorption_percent": 0.0}, "structure": {"cell": {"a": 8.393, "b": 11.544, "c": 13.405, "beta": 128.36}, "sites": [["K", "4e", 0.2793, 0.1426, 0.7949], ["K", "4e", 0.2994, 0.5323, 0.8069], ["In", "4e", 0.24, 0.6668, 0.0408], ["Si", "4e", 0.1128, 0.6734, 0.2866], ["Si", "4e", 0.188, 0.542, 0.5042], ["Si", "4e", 0.2069, 0.1311, 0.4981], ["Si", "4e", 0.4759, 0.1639, 0.1653], ["O", "2a", 0, 0, 0], ["O", "4e", 0.0604, 0.1493, 0.5346], ["O", "4e", 0.0994, 0.5608, 0.3564], ["O", "4e", 0.1056, 0.1815, 0.3543], ["O", "4e", 0.1579, 0.7091, 0.8607], ["O", "4e", 0.2878, 0.0028, 0.5089], ["O", "4e", 0.2833, 0.6412, 0.2684], ["O", "4e", 0.297, 0.6534, 0.5905], ["O", "4e", 0.3476, 0.0654, 0.0549], ["O", "4e", 0.4122, 0.2118, 0.5938], ["O", "4e", 0.4608, 0.1535, 0.2778]], "relaxed_in": "r²SCAN", "starting_structure": "a measured one from the Crystallography Open Database"}, "ground_state": {"method": "r²SCAN", "program": "dft", "energy_above_hull_meV_per_atom": 0, "magnetic_order": "none"}, "notes_on_the_results": {"notes": ["Every transition is moved up by 1.14 eV, which makes the least direct gap 5.76 eV, as in HSE06. The band gap in HSE06 is 5.74 eV, and without phonons nothing is absorbed between the two.", "The transition across r²SCAN's least direct gap, at Γ, is weak: its Kane energy 2|p|²/m is 0.02 eV, as a mean over polarisations. The first transition at that point whose mean Kane energy is 1 eV or more lies 1.78 eV higher.", "Direct absorption that is under 1 per μm, but can still matter in a thick piece, begins at the least direct gap of 5.76 eV.", "Some polarisation reaches 1 per μm at 6.27 eV, and at 6.39 eV all of them do, a spread of 0.12 eV. The first polarisation lies nearly perpendicular to the bc plane and the last at 8° from c, 72° apart.", "Up to 13 eV, the mean ε₂, smoothed by 0.1 eV, has a peak of 0.85 at 7.7 eV.", "The onsets share the error of HSE06's gap. In our tests on crystals other than halides to which it gave 4 to 6 eV, HSE06 missed 14 measured band gaps by 0.4 eV on average, nearly always too narrow, and 28 edges of absorption by as much, either way."]}, "run_times": {"this_property": ["HSE06 single point with band energies (70 atoms, 6 k-points, bands at 6 k-points): 51 s on 32 vCPUs (AMD EPYC).", "r²SCAN single point with independent-particle optics (70 atoms, 24 k-points, 434 bands, k·p interpolation between the k-points): 1.7 min on 16 vCPUs (AMD EPYC).", "r²SCAN single point with independent-particle optics (70 atoms, 24 k-points, 1 k-point for the optics, 133 empty bands): 51 s on 16 vCPUs (AMD EPYC).", "Together these used 68 vCPU-minutes."]}}